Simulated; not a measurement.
{"formula": "LiRhO2", "space_group": "Fd-3m", "property": "spin–orbit splittings at the band edges", "method": {"name": "r²SCAN with spin–orbit coupling", "program": "dft", "known_error": "In our tests on 11 semiconductors with no atom heavier than tellurium, r²SCAN's split-off energies were typically 5% under the measured ones (in Carrier and Wei, arXiv:cond-mat/0403409), while its gaps are usually too narrow, and its spin splittings have had only one test against measurement (Sakano et al., arXiv:1205.3005)."}, "notes": ["The bands, and so the gap, were made self-consistent with spin–orbit coupling, with no atom moved.", "The crystal has an inversion, which with time reversal keeps every level twofold, so no band's spins are split.", "Coordinates of k are in the reciprocal axes of the conventional cell.", "The remaining notes are on the crystal's structure and ground state.", "A real form can lie above another if it is made at high pressure or temperature. DFT can also misrank two forms, as r²SCAN puts rutile above anatase, and hcp Co above bcc.", "In our tests on compounds of Rh, Ir, Pd, Pt or Au with oxygen or a halogen, the gap in r²SCAN was typically 30 to 50% narrower than HSE06's, which may itself be too wide."], "structure": {"origin_choice": 2, "cell": {"a": 8.479}, "sites": [["Li", "16c", 0, 0, 0], ["Rh", "16d", 0.5, 0.5, 0.5], ["O", "32e", 0.2571, 0.2571, 0.2571]], "relaxed_in": "r²SCAN", "starting_structure": "a calculated one from the Materials Project"}, "values": {"r²SCAN_gap_without_the_coupling_eV": 1.85, "r²SCAN_gap_with_the_coupling_eV": 1.85, "valence_top_at": "near k = (0.96, 0, 0)", "conduction_bottom_at": "near k = (0.96, 0, 0)", "valence_spin_splitting_meV": 0, "valence_spin_splitting_coefficient_α_eV_Å": 0, "conduction_spin_splitting_meV": 0, "conduction_spin_splitting_coefficient_α_eV_Å": 0}, "ground_state": {"method": "r²SCAN", "program": "dft", "energy_above_hull_meV_per_atom": 8, "magnetic_order": "none"}, "notes_on_the_results": {"notes": ["Without the coupling, neither edge is a threefold level that lies clear of the other bands, so no split-off energy is given.", "The remaining notes are on the crystal's structure and ground state.", "The crystal lies 8 meV per atom above another structure of this formula, a measured one (COD 1008161) in space group R-3m."]}, "run_times": {"this_property": ["r²SCAN+SOC single point with band energies (16 atoms, 4×4×4 k-mesh, with a search for the band edges over many further k-points): 7 s on 16 vCPUs (AMD EPYC)."]}}